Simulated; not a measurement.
{"formula": "LiMg2InSe4", "space_group": "Pmn2_1", "property": "point defect", "of": {"defect": "Al on Mg's site"}, "method": {"name": "r²SCAN+rVV10 supercell at one k-point, searched from several starting structures in PBEsol, corrected for its size, and set against HSE06's band edges", "program": "VASP 6.6.1, with our DFT code for the band edges and the permittivity, and pydefect 0.10.1 for the correction"}, "notes": ["Charges from +1 to −3 were calculated, in a supercell of 48 atoms whose images lie 9.9 Å apart. There, at one mean-value k-point, away from Γ, VASP relaxed 19 defect structures with PBEsol, and then, with r²SCAN+rVV10, the best at each charge that the defect held. A relaxation stops, often at its first step in the second functional, once it is predicted to gain under 4 meV more in the first or 8 meV in the second, and that gain is counted. One that runs out of steps may have up to 50 meV left. The size correction (after Kumagai and Oba) uses a static permittivity of 7.0 to 7.6 by axis.", "Only the nearest neighbours are listed, so longer bonds may be left out.", "The remaining notes are on the crystal's structure and ground state.", "The gap in r²SCAN+rVV10 is typically 20 to 30% too narrow, by our tests."], "caution": "Some of these results are doubtful; see the notes after them.", "structure": {"cell": {"a": 8.431, "b": 7.248, "c": 6.813}, "sites": [["Li", "2a", 0, 0.1624, 0], ["Mg", "4b", 0.2486, 0.3324, 0.4988], ["In", "2a", 0, 0.8309, 0.4977], ["Se", "2a", 0, 0.1668, 0.6269], ["Se", "2a", 0, 0.8313, 0.1171], ["Se", "4b", 0.246, 0.3326, 0.1211]], "relaxed_in": "r²SCAN+rVV10", "starting_structure": "a calculated one from the Alexandria database"}, "values": {"stable_charges": null, "transition_levels": null, "formation_energy_with_fermi_level_at_valence_band_top_eV": null, "formation_energy_with_fermi_level_in_mid_gap_eV": null}, "ground_state": {"method": "r²SCAN+rVV10", "program": "our DFT code", "energy_above_hull_meV_per_atom": 13, "magnetic_order": "none"}, "notes_on_the_results": {"notes": ["The band edges are HSE06's, by our DFT code, 3.1 eV apart. Aligned by the mean electrostatic potential, HSE06's valence-band top lies 0.32 eV below r²SCAN+rVV10's, and its conduction-band bottom 0.15 eV above r²SCAN+rVV10's, whose gap is 2.64 eV with the supercell's settings. Unless it is said below, a deep level stays put while those edges move, so its depth changes by that edge's shift.", "The defect's levels aren't settled, since at a charge of −1 and −3 the whole cell rearranged. Started from the same rearrangement, the perfect supercell gains nothing that matters in PBEsol, so the rearrangement is the defect's own, and reaches too far for this cell.", "The study goes on without counting those runs of the defect, so none of the numbers below is settled. As the Fermi level rises through the gap, the defect's charge goes from +1 to 0. (+1/0) lies 2.62 eV above the valence-band top and 0.48 eV below the conduction-band bottom: its electron traps itself on a single In (one with 4 Se neighbours). That comes from the closed shell's own orbital, counted from the band edge, which avoids the self-interaction that spreads such a carrier. This level moves with that edge, so HSE06's shift is no part of its depth. In our tests an electron that spreads this far over its neighbours came out up to 1 eV deeper than in HSE06, where that charge often wasn't stable.", "At a charge of +1, it has 4 Se at 2.42 Å, where Mg had 4 Se at 2.57 Å. At a charge of 0 the defect has the trapped electron. 40% of its orbital is on one In, with 50% in all on four Se nearby. The In's 4 bonds to Se, of 2.58 to 2.67 Å, lengthen by between 0.14 and 0.24 Å.", "Formation energy, not settled: −0.05 eV with the Fermi level in mid-gap (−1.61 eV at the valence-band top and 1.02 eV at the conduction-band bottom), under the conditions of growth that favour the defect most, with chemical potentials, counted from the elements at 0 K, of −0.89 eV for Al and −1.64 eV for Mg, in equilibrium with solid MgSe from the Materials Project, solid LiInSe₂ from the Materials Project, solid InSe from the Materials Project and solid Li₂InAlSe₄ from OQMD. Where the energy is below zero, the defect would form until it had moved the Fermi level. These energies put the crystal 13 meV per atom above its competing phases of other formulas, which is within the functional's error, so it is taken as level with them, which narrows the chemical potentials' range or fixes them.", "At a charge of 0 the defect can capture a hole from the valence-band top, which frees 2.62 eV. Its luminescence isn't settled, since its levels aren't, so these numbers are only for information. The atoms then move, by 5.0 amu^½ Å in mass-weighted distance, and give 0.69 eV to phonons, so the emission peaks at 1.94 eV. Of that relaxation, 0.11 eV is the correction for the cell's size, mostly for the ions' polarisation beyond it. The motion and its forces are only those within the cell. By the forces that set off that motion, the phonons' mean energy is 23 meV, and so the Huang–Rhys factor is 30. That makes the band 0.30 eV wide at half its height in the cold, and 0.46 eV at 300 K. The two states' parabolas cross 1.4 eV up, which is the classical barrier to capture without light. Any error in HSE06's gap passes into these energies.", "At a charge of −1 and −3 at least one starting structure didn't settle, or rearranged the whole cell, and is left out.", "These further numbers aren't settled. States at a charge of −1 and −3 aren't counted, since the whole cell rearranged. If they are counted, then by r²SCAN+rVV10's own states, at +1, 0, −1, −2 and −3, without the trapped one, (+1/−1) lies 0.25 eV below the conduction-band bottom, and the uncounted state at a charge of −3 misses being stable by 0.43 eV."], "on_the_method": {"known_error": "Twenty donors' levels were 0.15 eV from measured ones on average, but the seven deeper than 0.1 eV were 0.4 off and the worst 1.4; formation energies were 0.5 eV off for Schottky and Frenkel pairs, nearly all in halides, and a like calculation of neutral oxygen vacancies was 0.8 eV off."}}, "run_times": {"this_property": ["Our DFT code, r²SCAN single point, 2 runs (16 atoms): 16 s (24 k-points) and 33 s (96 k-points) on 4 vCPUs (Intel Xeon).", "Our DFT code, r²SCAN single point with band energies (16 atoms, 24 k-points, bands at 54 k-points): 28 s on 16 vCPUs (Intel Xeon).", "Our DFT code, r²SCAN single point with band energies, 2 runs (16 atoms, bands at 4 k-points): 20 s (24 k-points) and 26 s (54 k-points) on 4 vCPUs (Intel Xeon).", "Our DFT code, HSE06 single point with band energies (16 atoms, 36 k-points, bands at 2 k-points): 3.5 min on 16 vCPUs (Intel Xeon).", "Our DFT code, r²SCAN DFPT Γ-point phonons, permittivity and Born charges with their ground state (16 atoms, 36 k-points, further k-points of its own for the field's response): 2.1 min on 16 vCPUs (Intel Xeon).", "pydefect, finite-size charge corrections, 27 runs: 1 to 3 s each on 4 vCPUs, summing to 62 s.", "Its runs, timed or not, include those on the perfect crystal, and any on an element, but not those behind its hull of competing phases."]}}